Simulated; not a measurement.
{"formula": "LiCa4B3N6", "space_group": "Im-3m", "property": "large polarons", "method": {"name": "r²SCAN, by Fröhlich's model and Feynman's solution of it, from the band masses, the Born charges and the vibrations at Γ", "program": "dft", "known_error": "In our tests on six simple semiconductors and halides, the electrons' coupling lay within 20% of the value that follows from measurements in five (listed by Devreese, arXiv:cond-mat/0004497) and was half of it in CuCl (whose measured phonon we took from memory), and holes, edges of d or f bands and compounds of Pb, Bi or Po weren't tested."}, "notes": ["Masses are in electron masses, at the polar phonons' energy from each band edge, and α is the Fröhlich coupling. The model leaves out short-range forces, which can trap a carrier whatever its α.", "The remaining notes are on the crystal's structure and ground state.", "The gap in r²SCAN is typically 20 to 30% too narrow, by our tests."], "structure": {"cell": {"a": 7.085}, "sites": [["Li", "2a", 0, 0, 0], ["Ca", "8c", 0.25, 0.25, 0.25], ["B", "6b", 0, 0.5, 0.5], ["N", "12e", 0.312, 0, 0]], "relaxed_in": "r²SCAN", "starting_structure": "a measured one from the Crystallography Open Database"}, "values": {"electron_frohlich_coupling": 1.74, "electron_polaron_binding_meV": 103, "electron_polaron_mass_m_e": 0.59, "hole_frohlich_coupling": 2.42, "hole_polaron_binding_meV": 144, "hole_polaron_mass_m_e": 1.3, "mean_longitudinal_polar_phonon_meV": 57}, "ground_state": {"method": "r²SCAN", "program": "dft", "energy_above_hull_meV_per_atom": 0, "magnetic_order": "none"}, "notes_on_the_results": {"notes": ["ε∞ is 4.09 and ε₀ is 13.5, and 1/ε∞ − 1/ε₀, as a mean over directions, is 0.171. The longitudinal polar modes that screen most lie between 42 and 76 meV.", "Electrons, at Γ: the conductivity mass is 0.42, and α uses ⟨√m⟩² = 0.42. Summed over the polar modes, α is 1.74, and with a mean phonon of 57 meV the length √(ħ/2mω) is 12.5 Å. The polaron is bound by 103 meV, and its mass is 0.59.", "Holes, at H: the conductivity mass is 0.83, and α uses ⟨√m⟩² = 0.82, over 3 bands. Summed over the polar modes, α is 2.42, and with a mean phonon of 57 meV the length √(ħ/2mω) is 9.0 Å. The polaron is bound by 144 meV, and its mass is 1.3. The bands' mixing, which is left out, would make the polaron heavier."]}, "run_times": {"this_property": ["r²SCAN DFPT Γ-point phonons, permittivity and Born charges with their ground state (14 atoms, 4×4×4 k-mesh, further k-points of its own for the field's response): 49 s on 4 vCPUs (Intel Xeon 6975P-C).", "r²SCAN single point with band energies, 2 runs (14 atoms, 4×4×4 k-mesh, bands at 49 k-points): 12 to 18 s each on 4 vCPUs (Intel Xeon).", "Together these used 5.3 vCPU-minutes."]}}